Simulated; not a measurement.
{"formula": "Y8MgS4", "space_group": "I4/m", "property": "electric field gradients and quadrupole couplings", "method": {"name": "r²SCAN+rVV10", "program": "dft", "known_error": "In our tests on 74 crystals, 83 quadrupole couplings of various elements lay typically 10% from the measured ones, and within 25% four times in five, though small ones can be far off."}, "notes": ["The gradients are for atoms at rest. Vzz is the tensor's principal value of largest size. A coupling is the size of eQVzz/h, for the isotope's tabulated quadrupole moment Q (Stone, IAEA, INDC(NDS)-0833, 2021). A site's number counts its element's sites in the structure's order."], "caution": "Some of these results are doubtful; see the notes after them.", "values": {"sites": {"Y1": {"Vzz_1e21_V_per_m2": 3.73, "asymmetry": 0.77}, "Y2": {"Vzz_1e21_V_per_m2": -1.74, "asymmetry": 0.12}, "Mg": {"Vzz_1e21_V_per_m2": -0.34, "asymmetry": 0.0, "Vzz_axis": "along c", "isotope": "25Mg", "quadrupole_coupling_size_MHz": 1.62, "highest_NQR_line_MHz": 0.487}, "S": {"Vzz_1e21_V_per_m2": 0.67, "asymmetry": 0.14, "isotope": "33S", "quadrupole_coupling_size_MHz": 1.12, "highest_NQR_line_MHz": 0.563}}}, "structure": {"cell": {"a": 13.128, "c": 3.866}, "sites": [["Y", "8h", 0.0449, 0.3408, 0], ["Y", "8h", 0.3337, 0.3704, 0], ["Mg", "2a", 0, 0, 0], ["S", "8h", 0.1579, 0.689, 0]], "relaxed_in": "r²SCAN+rVV10", "starting_structure": "a calculated one from the Alexandria database"}, "ground_state": {"method": "r²SCAN+rVV10", "program": "dft", "energy_above_hull_meV_per_atom": 55, "magnetic_order": "none"}, "notes_on_the_results": {"notes": ["At Mg, a coarser mesh of k-points changes the gradient by 10%.", "At Y1, Y2 and S, a coarser mesh of k-points may change the gradient by up to a quarter, or by 0.04 × 10²¹ V/m² where it is small."]}, "run_times": {"this_property": ["r²SCAN+rVV10 single point with electric field gradients, 2 runs (13 atoms): 14 s (324 k-points) and 15 s (625 k-points) on 16 vCPUs (AMD EPYC)."]}}